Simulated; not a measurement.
{"formula": "K3Ca2US6", "space_group": "C2/m", "property": "refractive index and optical absorption", "method": {"name": "r²SCAN+rVV10 by independent particles, moved to HSE06's gap, without excitons, local fields, phonons or spin–orbit coupling", "program": "dft", "known_error": "We have no test on magnets, and in our tests on 54 other crystals with direct gaps over 1.2 eV, it missed the refractive index measured below the gap by 3% on average."}, "notes": ["Spin–orbit coupling, which is left out, splits a partly filled f shell, and may change the gap and this spectrum markedly.", "The onsets share the error of HSE06's gap. We have no test on such magnets, and in our tests on four magnetic dioxides of actinides HSE06 missed the measured gap by 0.3 eV on average.", "Coordinates of k are in the reciprocal axes of the conventional cell.", "The remaining notes are on the crystal's structure and ground state.", "A partly filled 5f shell has several states in r²SCAN, and a calculation can end in one that is up to 0.1 eV per atom above the lowest, with another gap and another ranking of the magnetic orders.", "The ground state's moments on uranium are the spins alone, without the orbital moments that spin–orbit coupling brings. The real moments on uranium, and their order, may be quite different, or they may vanish.", "r²SCAN puts the filled 5f levels of uranium too high and the empty ones too low, so the real gap may be much wider than r²SCAN's.", "With spin–orbit coupling a gap in r²SCAN+rVV10 is usually too narrow, so it needn't be nearer the real one than the gap without.", "r²SCAN+rVV10 can choose the wrong magnetic order, or give one to a crystal that really has none."], "caution": "Some of these results are doubtful; see the notes after them.", "values": {"refractive_index_at_long_wavelengths": 2.06, "electronic_permittivity": 4.24, "refractive_index_at_589_nm": 2.14, "refractive_index_at_589_nm_by_polarisation": {"perpendicular to the ab plane": 2.08, "along b": 2.17, "along a": 2.17}, "birefringence_at_long_wavelengths": 0.068, "birefringence_at_589_nm": 0.085, "abbe_number": 17, "onset_of_direct_absorption_at_1_per_μm_eV": 3.72, "onset_above_band_gap_eV": 0.75, "onset_of_direct_absorption_at_10_per_μm_eV": 3.92, "direct_absorption_at_589_nm_per_μm": 0, "efficiency_of_an_ideal_solar_cell_0.5_μm_thick_by_direct_absorption_percent": 1.1}, "structure": {"cell": {"a": 7.046, "b": 12.196, "c": 7.603, "beta": 107.99}, "sites": [["K", "2a", 0, 0, 0], ["K", "4g", 0, 0.3278, 0], ["Ca", "4h", 0, 0.1662, 0.5], ["U", "2d", 0, 0.5, 0.5], ["S", "4i", 0.2577, 0, 0.7051], ["S", "8j", 0.2241, 0.3439, 0.704]], "relaxed_in": "r²SCAN+rVV10", "starting_structure": "a calculated one from the Alexandria database"}, "ground_state": {"method": "r²SCAN+rVV10", "program": "dft", "energy_above_hull_meV_per_atom": 0, "magnetic_order": "ferromagnetic", "kind_of_order_is_decided_in_this_method": false}, "notes_on_the_results": {"notes": ["Every transition is moved up by 1.53 eV, which makes the least direct gap 3.02 eV, as in HSE06. The band gap in HSE06 is 2.97 eV, and without phonons nothing is absorbed between the two.", "The transition across r²SCAN+rVV10's least direct gap, at the zone-boundary point k = (0.5, 0.5, 0), is forbidden or nearly so: its Kane energy 2|p|²/m is under 0.01 eV. The first transition at that point whose mean Kane energy is 1 eV or more lies 2.64 eV higher.", "Direct absorption that is under 1 per μm, but can still matter in a thick piece, begins at the least direct gap of 3.02 eV.", "The polarisations' onsets lie close together: their spread, from where one reaches 1 per μm to where all do, is 0.02 eV.", "Up to 10 eV, the mean ε₂, smoothed by 0.1 eV, has peaks of 3.3 at 4.3 eV, 4.3 at 5.8 eV, 5.0 at 6.6 eV and 5.7 at 9.6 eV.", "Sunlight (AM1.5G) offers 2.0 mA/cm² above the band gap of 2.97 eV, of which a film 500 nm thick on a mirror, with no reflection at its front, absorbs 0.5 by direct transitions. With only the radiative loss of a perfect absorber with that gap, a film's efficiency would be 1.1%. That is as uncertain as the absorption near the edge.", "The shift exceeds the gap that it corrects, so the strength of the absorption near the edge is uncertain. Where that absorption is strong, the index is uncertain too, even at long wavelengths. In a magnet one shift for all transitions is crude, and those within an ion's own shell, which colour many such crystals, are missing. With uranium, spin–orbit coupling could lower the edge by anything from almost nothing to about 1.2 eV, and no value from this spectrum is corrected for that. If p, d or f levels of uranium form a band edge, spin–orbit coupling mixes them, which can brighten a weak or forbidden transition, though not one that parity forbids. r²SCAN+rVV10 misplaces the f levels of uranium, so the transitions from or to them are unreliable.", "The remaining notes are on the crystal's structure and ground state.", "The magnetic order is undecided, since the lowest states are too close to rank with confidence. The spins lie 7.0 Å or more apart and hardly couple, so they would be paramagnetic at all but the lowest temperatures."]}, "run_times": {"this_property": ["HSE06 single point with band energies, 2 runs (12 atoms, 3×3×3 k-mesh, bands at 6 k-points, spin-polarised): 2.5 to 4.2 min each on 16 vCPUs (Intel Xeon).", "PBEsol+U single point, 2 runs (12 atoms, 8 k-points, spin-polarised): 7 to 8 s each on 4 vCPUs (AMD EPYC).", "PBEsol+U search for the lowest filling of the orbitals (12 atoms, 8 k-points, spin-polarised, light settings): 42 s on 4 vCPUs (AMD EPYC).", "r²SCAN+rVV10 single point with independent-particle optics, 2 runs (12 atoms, 180 k-points, spin-polarised): 27 s (1 k-point for the optics, 41 empty bands) and 7.3 min (79 empty bands, k·p interpolation between the k-points) on 16 vCPUs.", "Together these used 3.9 vCPU-hours."]}}